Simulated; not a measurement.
{"formula": "K2NaIrF6", "space_group": "Fm-3m", "property": "orbital make-up of the electronic states", "method": {"name": "r²SCAN, with Löwdin's projections of the states", "program": "our DFT code", "known_error": "In our tests on 61 crystals, our DFT code and VASP agreed within 0.05 eV on a centre and 1 point on a share nine times in ten, but another choice of orbitals often changes a share by 10 to 60% of itself, and typically moves a centre by 0.1 eV, or by 0.3 for an early metal's d and 0.7 for a metal's p."}, "notes": ["Our DFT code projects the states on free atoms' orbitals, made orthogonal by Löwdin's method, and our own script averages over energy, so counts and shares are approximate.", "A shell's centre is the mean energy of the middle 80% of its filled states, over all its element's atoms, and its marks are the means around their 10% and 90% points. Its count includes its share of the bonds, so a formally empty shell has one too.", "What a shell has below the lowest energy that is counted, as in the 2s bands of N, O and F, is left out, so its count can be short.", "Energies are from the valence-band top, and states are counted down to −12 eV, or −17 for K 3p. A shell may have gaps between its marks, so its centre is a mean and needn't be a level. Weight in a distant band can pull a mark far out, and the centre too.", "The shares of the highest filled and the lowest empty state are means over any states that are degenerate with them. Those within 0.3 eV can differ, since a flatter band nearby can outweigh that state.", "The rest of the states lies in shells that aren't named, such as most elements' outer s, or in no orbital, as between the atoms. Most metals' empty p shells aren't projected on, so their neighbours' counts and shares take in part of that weight.", "These states are calculated without spin–orbit coupling, which would split Ir 5d.", "The remaining notes are on the crystal's structure and ground state.", "In our tests on compounds of Rh, Ir, Pd, Pt or Au with oxygen or a halogen, the gap in r²SCAN was typically 30 to 50% narrower than HSE06's, which may itself be too wide.", "With spin–orbit coupling a gap in r²SCAN is usually too narrow, so it needn't be nearer the real one than the gap without."], "values": {"filled_shells": {"K 3p": {"electrons_per_atom": 6.0, "centre_eV": -13.15, "lower_mark_eV": -13.2, "upper_mark_eV": -13.1}, "Ir 5d": {"electrons_per_atom": 7.0, "centre_eV": -1.88, "lower_mark_eV": -6.6, "upper_mark_eV": 0.0}, "F 2p": {"electrons_per_atom": 5.7, "centre_eV": -4.97, "lower_mark_eV": -6.6, "upper_mark_eV": -3.6}}, "shares_within_0.3_eV_of_the_valence_band_top_percent": {"Ir 5d": 77, "F 2p": 22, "the rest": 1}, "shares_within_0.3_eV_of_the_conduction_band_bottom_percent": {"Ir 5d": 68, "F 2p": 22, "the rest": 9}, "shares_of_the_highest_filled_state_percent": {"Ir 5d": 75, "F 2p": 25}, "shares_of_the_lowest_empty_state_percent": {"Ir 5d": 68, "F 2p": 19, "the rest": 13}}, "structure": {"cell": {"a": 8.38}, "sites": [["K", "8c", 0.25, 0.25, 0.25], ["Na", "4a", 0, 0, 0], ["Ir", "4b", 0.5, 0.5, 0.5], ["F", "24e", 0.2605, 0, 0]], "relaxed_in": "r²SCAN", "starting_structure": "a calculated one from the Materials Project"}, "ground_state": {"method": "r²SCAN", "program": "our DFT code", "energy_above_hull_meV_per_atom": 0, "magnetic_order": "none"}, "notes_on_the_results": {"notes": ["The highest energy at which K 3p holds most of the states is −13.08 eV, and the next band begins 5.85 eV above that."]}, "run_times": {"this_property": ["Our DFT code, r²SCAN single point with density of states (10 atoms, 5×5×5 k-mesh, 12×12×12 k-mesh for the density of states): 4 s on 16 vCPUs (AMD EPYC)."]}}